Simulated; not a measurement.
{"formula": "BaMg2(PO4)2", "space_group": "P-3", "property": "spin–orbit splittings at the band edges", "method": {"name": "r²SCAN with spin–orbit coupling", "program": "dft", "known_error": "In our tests on 11 semiconductors with no atom heavier than tellurium, r²SCAN's split-off energies were typically 5% under the measured ones (in Carrier and Wei, arXiv:cond-mat/0403409), while its gaps are usually too narrow, and its spin splittings have had only one test against measurement (Sakano et al., arXiv:1205.3005)."}, "notes": ["The bands, and so the gap, were made self-consistent with spin–orbit coupling, with no atom moved.", "The crystal has an inversion, which with time reversal keeps every level twofold, so no band's spins are split.", "The remaining notes are on the crystal's structure and ground state.", "The gap in r²SCAN is typically 20 to 30% too narrow, by our tests."], "structure": {"cell": {"a": 5.338, "c": 8.069}, "sites": [["Ba", "1a", 0, 0, 0], ["Mg", "2d", "1/3", "2/3", 0.3099], ["P", "2d", "1/3", "2/3", 0.7309], ["O", "2d", "1/3", "2/3", 0.5435], ["O", "6g", 0.0337, 0.438, 0.7984]], "relaxed_in": "r²SCAN", "starting_structure": "a calculated one, made by putting other elements into a structure from the Materials Project or the Crystallography Open Database and relaxing it with the learned potential PET-OMat"}, "values": {"r²SCAN_gap_without_the_coupling_eV": 5.49, "r²SCAN_gap_with_the_coupling_eV": 5.49, "valence_top_at": "Γ", "conduction_bottom_at": "Γ", "valence_spin_splitting_meV": 0, "valence_spin_splitting_coefficient_α_eV_Å": 0, "conduction_spin_splitting_meV": 0, "conduction_spin_splitting_coefficient_α_eV_Å": 0}, "ground_state": {"method": "r²SCAN", "program": "dft", "energy_above_hull_meV_per_atom": 26, "magnetic_order": "none"}, "notes_on_the_results": {"notes": ["Without the coupling, neither edge is a threefold level that lies clear of the other bands, so no split-off energy is given.", "The remaining notes are on the crystal's structure and ground state.", "The crystal lies 26 meV per atom above another structure of this formula, one from OQMD in space group R-3."]}, "run_times": {"this_property": ["r²SCAN+SOC single point with band energies (13 atoms, 48 k-points, with a search for the band edges over many further k-points): 10 s on 16 vCPUs (AMD EPYC)."]}}